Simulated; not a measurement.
{"formula": "Na3AgO2", "space_group": "Ibam", "property": "point defect", "of": {"defect": "Ca on Na's site", "site": ["Na", "4a", 0, 0, 0.25]}, "method": {"name": "r²SCAN supercell at one k-point, searched from several starting structures in PBEsol, relaxed in VASP, given its energies by single points in our DFT code, corrected for its size, and set against HSE06's band edges", "program": "VASP 6.6.1 for the supercells' structures, with our DFT code for their energies, our DFT code for the band edges and the permittivity, and pydefect 0.10.1 for the correction", "known_error": "Twenty donors' levels were 0.15 eV from measured ones on average, but the seven deeper than 0.1 eV were 0.4 off and the worst 1.4; formation energies were 0.5 eV off for Schottky and Frenkel pairs, nearly all in halides, and a like calculation of neutral oxygen vacancies was 0.8 eV off. All those tests but the oxygen vacancies' had VASP's energies for the supercells, and not our DFT code's. The cells weren't relaxed again in our DFT code, which would usually change the energies only slightly."}, "notes": ["Charges from +1 to −1 were calculated, in a supercell of 60 atoms whose images lie 10.2 Å apart. There, at one mean-value k-point, away from Γ, VASP relaxed eleven defect structures with PBEsol, and then, with r²SCAN, the best at each charge that the defect held. A relaxation stops, often at its first step in the second functional, once it is predicted to gain under 4 meV more in the first or 8 meV in the second, and that gain is counted. One that runs out of steps may have up to 50 meV left. The size correction (after Kumagai and Oba) uses a static permittivity of 6.8 to 7.1 by axis. Of two sites it is on the one that is lowest at a charge of +1, by 0.13 eV in PBEsol. Its other charges were started only there, and on another site its levels may differ.", "O₂ is taken as no richer than at 1000 K and 1 bar, and all else is at 0 K.", "Only the nearest neighbours are listed, so longer bonds may be left out.", "The remaining notes are on the crystal's structure and ground state.", "r²SCAN puts Cu's and Ag's filled d levels too high, so such a compound's gap is typically 0.8 to 1.5 eV too narrow, and can close."], "caution": "Some of these results are doubtful; see the notes after them.", "values": {"host_band_gap_eV": 2.28, "stable_charges": [1, 0], "further_charges_may_be_stable": true, "transition_levels": [{"charges": "+1/0", "above_valence_band_eV": 2.08, "below_conduction_band_eV": 0.2, "kind": "shallow donor"}], "formation_energy_with_fermi_level_at_valence_band_top_eV": {"+1": 0.2, "0": 2.28}, "formation_energy_with_fermi_level_in_mid_gap_eV": 1.34, "growth_for_these_energies": {"favours_the_defect": "most", "chemical_potentials_from_elements_at_0_K_eV": {"Ca": -4.7, "Na": -1.17}, "in_equilibrium_with": ["elemental Ag", "solid Na₂O from the Materials Project", "solid CaO from the Materials Project"]}}, "structure": {"cell": {"a": 5.432, "b": 10.843, "c": 5.882}, "sites": [["Na", "4a", 0, 0, 0.25], ["Na", "8g", 0, 0.2604, 0.25], ["Ag", "4d", 0.5, 0, 0], ["O", "8j", 0.2258, 0.1353, 0]], "relaxed_in": "r²SCAN", "starting_structure": "a measured one from the Crystallography Open Database"}, "ground_state": {"method": "r²SCAN", "program": "our DFT code", "energy_above_hull_meV_per_atom": 0, "magnetic_order": "none"}, "notes_on_the_results": {"notes": ["Aligned by the mean electrostatic potential, HSE06's valence-band top lies 0.53 eV below r²SCAN's, and its conduction-band bottom 0.20 eV above r²SCAN's, whose gap is 1.55 eV with the supercell's settings. Unless it is said below, a deep level stays put while those edges move, so its depth changes by that edge's shift.", "The formation energies and levels are from single points in our DFT code with r²SCAN, at the same k-point, on the structures that VASP relaxed: the perfect cell's and the defect's at a charge of +1. The elements' energies are our DFT code's too, as the chemical potentials are. The structures, the spins, the orbitals that decide which states count and the band masses are VASP's. So are r²SCAN's own gap and band edges above.", "The level (+1/0) is shallow: no deeper state of its electron was found by a search that began in PBEsol, and a hydrogen-like model with a calculated band mass of 0.7 free-electron masses binds it by roughly 0.2 eV.", "At a charge of +1, it has 4 O at 2.32 Å and 4 Na at 2.94 to 3.07 Å, where Na had 4 O at 2.41 Å and 4 Na at 2.82 to 2.94 Å.", "At a charge of −1 the extra electrons spread widely from each of the search's usual starting structures that settled in PBEsol, whose conduction band lies too low. So four distorted starting structures were relaxed again at a k-point where that band lies 0.60 eV higher. None gave a settled structure with those electrons localised in the gap. A DX centre isn't ruled out.", "The remaining notes are on the crystal's structure and ground state.", "Learned potentials relaxed some other structures of this formula and put them higher, and DFT didn't calculate them, so one may still be lower."]}, "run_times": {"this_property": ["Our DFT code, r²SCAN single point (12 atoms, 72 k-points): 8 s on 4 vCPUs (AMD EPYC).", "Our DFT code, HSE06 single point with band energies (12 atoms, 75 k-points, bands at 1 k-point): 37 s on 16 vCPUs (AMD EPYC).", "Our DFT code, r²SCAN single point with band energies (12 atoms, 135 k-points, bands at 4 k-points): 12 s on 4 vCPUs (AMD EPYC).", "Our DFT code, r²SCAN DFPT Γ-point phonons, permittivity and Born charges with their ground state (12 atoms, 96 k-points, further k-points of its own for the field's response): 38 s on 16 vCPUs (AMD EPYC).", "pydefect, finite-size charge corrections, 10 runs: 2 s each on 4 vCPUs (Intel Xeon), summing to 20 s.", "Our DFT code, r²SCAN single point, 2 runs (60 atoms, 1 k-point): 26 s and 37 s (charged cell) on 4 vCPUs (Intel Xeon).", "Its runs, timed or not, include those on the perfect crystal, and any on an element, but not those behind its hull of competing phases."]}}